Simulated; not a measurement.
{"formula": "Sr6Ca2MnFe7O24", "space_group": "Cmm2", "property": "orbital make-up of the electronic states", "method": {"name": "r²SCAN+U (U = 1.7 eV on Mn and 2.5 eV on Fe), with Löwdin's projections of the states", "program": "our DFT code", "known_error": "In our tests on eleven compounds of Cr to Ni, VASP's U, which acts on other orbitals than our DFT code's, gave the d states 1 to 9 points more of the valence edge, in one made the lowest empty state another band's, and moved the d states' centre up by up to 0.4 eV and the anion's p down by up to 0.6 in the five where those were compared, while another choice of orbitals often changes a share by 10 to 60% of itself."}, "notes": ["Our DFT code projects the states on free atoms' orbitals, made orthogonal by Löwdin's method, and our own script averages over energy, so counts and shares are approximate.", "A shell's centre is the mean energy of the middle 80% of its filled states, over all its element's atoms, and its marks are the means around their 10% and 90% points. Its count includes its share of the bonds, so a formally empty shell has one too.", "What a shell has below the lowest energy that is counted, as in the 2s bands of N, O and F, is left out, so its count can be short.", "Energies are from the Fermi level, and states are counted down to −12 eV. A shell may have gaps between its marks, so its centre is a mean and needn't be a level. Weight in a distant band can pull a mark far out, and the centre too.", "The U lowers the filled states of the shell that it acts on and raises the empty ones, so these figures depend on its size.", "Densities of states are of both spins, and are converged to about 5%, except beside narrow peaks and in dips. Those at the Fermi level are averaged over about 0.1 eV, so beside a steep edge they take in its tail.", "The rest of the states lies in shells that aren't named, such as most elements' outer s, or in no orbital, as between the atoms. Most metals' empty p shells aren't projected on, so their neighbours' counts and shares take in part of that weight.", "The empty d shells of Sr and Ca are projected on for the shares, and not for the counts.", "The d shells of Sr and Ca are wide enough to take in part of the neighbours' states, so their weight at the Fermi level can be too high.", "The remaining notes are on the crystal's structure and ground state.", "r²SCAN+U can choose the wrong magnetic order, or give one to a crystal that really has none."], "caution": "The crystal's structure or ground state is in some doubt; see the notes after the results.", "values": {"filled_shells": {"Mn 3d": {"electrons_per_atom": 4.8, "centre_eV": -3.98, "lower_mark_eV": -5.5, "upper_mark_eV": -1.1}, "Fe 3d": {"electrons_per_atom": 5.6, "centre_eV": -6.03, "lower_mark_eV": -7.4, "upper_mark_eV": -2.3}, "O 2p": {"electrons_per_atom": 5.1, "centre_eV": -2.62, "lower_mark_eV": -5.6, "upper_mark_eV": -0.8}}, "states_at_the_fermi_level_per_eV_per_atom": 0.11, "mean_states_per_eV_per_atom_in_ranges_from_the_fermi_level": {"−1.5 to 0 eV": 0.69, "−0.3 to 0 eV": 0.22, "0 to 0.3 eV": 0.095, "0 to 1.5 eV": 0.12}, "shares_at_the_fermi_level_percent": {"O 2p": 77, "Fe 3d": 17, "Mn 3d": 1, "the rest": 4}, "states_at_the_fermi_level_per_eV_per_atom_of_its_element": {"Sr 4d": 0.002, "Ca 3d": 0.002, "Mn 3d": 0.056, "Fe 3d": 0.1, "O 2p": 0.14}}, "structure": {"cell": {"a": 10.83, "b": 10.828, "c": 7.656}, "sites": [["Sr", "4d", 0.2493, 0, 0.0003], ["Sr", "4d", 0.2495, 0, 0.4991], ["Sr", "4e", 0, 0.2495, 0], ["Ca", "4e", 0, 0.2474, 0.4975], ["Mn", "2a", 0, 0, 0.251], ["Fe", "2a", 0, 0, 0.7482], ["Fe", "2b", 0, 0.5, 0.2514], ["Fe", "2b", 0, 0.5, 0.7479], ["Fe", "4c", 0.25, 0.25, 0.251], ["Fe", "4c", 0.25, 0.25, 0.7479], ["O", "2a", 0, 0, 0.0007], ["O", "2a", 0, 0, 0.4988], ["O", "2b", 0, 0.5, 0.0004], ["O", "2b", 0, 0.5, 0.4991], ["O", "4c", 0.25, 0.25, 0.502], ["O", "4c", 0.25, 0.25, 0.9972], ["O", "8f", 0.1235, 0.1256, 0.2535], ["O", "8f", 0.1233, 0.3751, 0.2529], ["O", "8f", 0.125, 0.127, 0.7463], ["O", "8f", 0.1244, 0.3739, 0.7466]], "relaxed_in": "r²SCAN+U (U = 1.7 eV on Mn and 2.5 eV on Fe)", "starting_structure": "a calculated one from the Materials Project"}, "ground_state": {"method": "r²SCAN+U", "program": "our DFT code", "energy_above_hull_meV_per_atom": 19, "magnetic_order": "ferromagnetic"}, "notes_on_the_results": {"notes": ["Within 1.5 eV of the Fermi level the density of states, per eV and atom and averaged over about 0.1 eV, is highest (1.20) at −1.30 eV. It stays above half of that from −2.73 to −0.63 eV, which reaches beyond those 1.5 eV. Within 1.5 eV of the Fermi level it is lowest (0.069) at +0.40 eV.", "The remaining notes are on the crystal's structure and ground state.", "The electrons with a U may settle in several states, and this is the lowest that a search found in this cell.", "The crystal comes out as a metal with its U, which suits insulators: a U favours moments, and an order of charges or orbitals that would open a gap can be missed."]}, "run_times": {"this_property": ["Our DFT code, r²SCAN+U single point with density of states, 2 runs (40 atoms, 5×5×5 k-mesh, 9×9×9 k-mesh for the density of states, spin-polarised): 9.7 to 18 min each on 16 vCPUs (AMD EPYC).", "Of these, the runs added for the analysis of the shells (methods run: r²SCAN+U) used 4.8 vCPU-hours.", "Of these, the runs added for the analysis of the Fermi level (methods run: r²SCAN+U) used 2.6 vCPU-hours.", "A calculation may also rest on runs that weren't added for it."]}}